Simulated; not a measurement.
{"formula": "Rb2PdCl6", "space_group": "Fm-3m", "property": "relaxed structure and formation energy", "method": {"name": "r²SCAN+rVV10", "program": "dft", "known_error": "On compounds with a large volume per atom in our tests, it missed measured formation enthalpies by 0.06 eV per atom and volumes by 1.7% on average. Its competing phases and elements may have used one too. Put on one zero, their energies agreed within 0.13 meV per atom in nine of ten, but about one magnetic run in fifty ended in another state."}, "notes": ["A learned potential took the relaxation's first steps, and DFT finished it. No distortion of lower symmetry was looked for, except any that an order of spins or orbitals brings, so the crystal may be unstable against one.", "The hull is built from a list of measured and predicted phases of these elements, in the same method. Most of those were relaxed by a learned potential and then loosely by DFT, which in a few left the potential's cell as it was.", "In our tests the cohesive energies of 22 transition metals missed by 0.4 eV per atom on average, and a compound carries its elements' errors in proportion.", "Our list of phases has no other structure of this formula, so none was compared.", "In our tests on compounds of Rh, Ir, Pd, Pt or Au with oxygen or a halogen, the gap in r²SCAN+rVV10 was typically 30 to 50% narrower than HSE06's, which may itself be too wide."], "values": {"formation_energy_eV_per_atom": -1.499, "energy_above_hull_meV_per_atom": 0, "cohesive_energy_eV_per_atom": 3.05, "band_gap_eV": 1.32, "gap_is_direct": false, "least_direct_gap_eV": 1.34, "density_g_per_cm3": 3.47, "volume_Å3_per_atom": 26.05, "magnetic_order": "none", "dimensions_of_bonding": 3, "is_polar": false, "nearest_neighbours_Å": {"Pd–Cl": 2.33, "Rb–Cl": 3.46}, "neighbours": {"Rb": "12 Cl at 3.46 Å [RbCl₁₂ cuboctahedron]", "Pd": "6 Cl at 2.33 Å [PdCl₆ octahedron]", "Cl": "1 Pd at 2.33 Å and 4 Rb at 3.46 Å"}, "lowest_mixture_of_other_formulas": [{"formula": "Rb2PdCl5", "space_group": "P4/mmm", "share_of_atoms": 0.889, "formation_energy_eV_per_atom": -1.568, "structure_is_from": "Alexandria"}, {"formula": "Cl2", "space_group": "Cmce", "share_of_atoms": 0.111, "formation_energy_eV_per_atom": -0.207, "structure_is_from": "the Materials Project"}], "energy_above_that_mixture_meV_per_atom": -81}, "measured": ["Measured: volume 27.69 Å³/atom (diffraction)."], "structure": {"cell": {"a": 9.789}, "sites": [["Rb", "8c", 0.25, 0.25, 0.25], ["Pd", "4a", 0, 0, 0], ["Cl", "24e", 0.238, 0, 0]], "relaxed_in": "r²SCAN+rVV10", "before_relaxation": {"source": "a calculated one from the Materials Project", "space_group": "Fm-3m", "cell": {"a": 9.936}, "sites": [["Rb", "8c", 0.25, 0.25, 0.25], ["Pd", "4a", 0, 0, 0], ["Cl", "24e", 0.2347, 0, 0]]}}, "notes_on_the_results": {"notes": ["The formation energy is relative to bcc Rb, fcc Pd (ferromagnetic in r²SCAN+rVV10, unlike the real metal; the moments lower it by about 10 meV per atom) and Cl₂ molecules.", "The relaxed crystal is itself among the listed phases, one from the Materials Project, and the Materials Project or the COD lists a sample in its space group.", "No moments survive from a start with parallel spins.", "The band gap is indirect, from Γ to X. The least direct gap lies at X."]}, "run_times": {"relaxation_and_ground_state": ["The learned potential PET-MAD, first guess at the structure, which DFT may not use (9 atoms): 9 s on 4 vCPUs (AMD EPYC).", "r²SCAN+rVV10 single point, 2 runs (9 atoms): 8 s (4×4×4 k-mesh, spin-polarised) and 8 s (6×6×6 k-mesh) on 4 vCPUs (AMD EPYC).", "r²SCAN+rVV10 relaxation (9 atoms, 4×4×4 k-mesh, 5 steps): 10 s on 4 vCPUs (AMD EPYC).", "r²SCAN+rVV10 single point with band energies, 2 runs (9 atoms, 4×4×4 k-mesh): 6 s (bands at 5 k-points) and 8 s (bands at 20 k-points) on 4 vCPUs (AMD EPYC).", "Together these used 3.3 vCPU-minutes."]}}